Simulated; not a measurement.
{"formula": "C14H9Cl2NO", "space_group": "P2_1", "property": "refractive index and optical absorption", "method": {"name": "r²SCAN+rVV10 by independent particles, moved to HSE06's gap, without excitons, local fields, phonons or spin–orbit coupling", "program": "dft", "known_error": "In our tests on three crystals of molecules or rare-gas atoms the refractive index was 6 to 9% too high, partly because their relaxed cells are denser than the measured ones."}, "notes": ["Local fields, which are strong in a molecule or a molecular ion, would lower the index most along its bonds, and can halve the birefringence, though they hardly changed a carbonate's.", "The onsets rest on HSE06's gap, which is too narrow in such crystals, and leave out excitons, which lower a real edge and so take back much of that error, or reverse it. In our two tests, that gap lay 0.3 and 0.4 eV above the measured edge of absorption.", "The remaining notes are on the crystal's structure and ground state.", "In a crystal of molecules, the gap in r²SCAN+rVV10 was typically 35 to 45% narrower than by G₀W₀ in our tests."], "structure": {"cell": {"a": 7.018, "b": 7.932, "c": 10.768, "beta": 104.8}, "sites": [["C", "2a", 0.0119, 0, 0.4929], ["C", "2a", 0.0388, 0.4625, 0.3938], ["C", "2a", 0.1184, 0.4603, 0.6237], ["C", "2a", 0.1845, 0.9533, 0.9745], ["C", "2a", 0.1863, 0.1295, 0.9764], ["C", "2a", 0.2196, 0.3903, 0.3956], ["C", "2a", 0.301, 0.3858, 0.6292], ["C", "2a", 0.3154, 0.8673, 0.0712], ["C", "2a", 0.3166, 0.216, 0.0749], ["C", "2a", 0.35, 0.3547, 0.5131], ["C", "2a", 0.3464, 0.6833, 0.0972], ["C", "2a", 0.4475, 0.9568, 0.1682], ["C", "2a", 0.4507, 0.1311, 0.1731], ["C", "2a", 0.4861, 0.1762, 0.7818], ["H", "2a", 0.0672, 0.9909, 0.6961], ["H", "2a", 0.0829, 0.884, 0.8987], ["H", "2a", 0.0887, 0.2005, 0.9002], ["H", "2a", 0.1533, 0.0559, 0.4957], ["H", "2a", 0.2175, 0.6209, 0.116], ["H", "2a", 0.2629, 0.3635, 0.3082], ["H", "2a", 0.3179, 0.3524, 0.0747], ["H", "2a", 0.3864, 0.6138, 0.0199], ["H", "2a", 0.4472, 0.7003, 0.7516], ["O", "2a", 0.4102, 0.0524, 0.7235], ["N", "2a", 0.4338, 0.3422, 0.7464], ["Cl", "2a", 0.0512, 0.5024, 0.7647], ["Cl", "2a", 0.42, 0.7752, 0.4826]], "relaxed_in": "r²SCAN+rVV10", "starting_structure": "a measured one from the Crystallography Open Database"}, "values": {"refractive_index_at_long_wavelengths": 1.82, "electronic_permittivity": 3.3, "refractive_index_at_589_nm": 1.87, "refractive_index_at_589_nm_by_polarisation": {"at 30° from a": 1.78, "along b": 1.85, "at 45° from c": 1.96}, "birefringence_at_long_wavelengths": 0.156, "birefringence_at_589_nm": 0.173, "abbe_number": 22, "onset_of_direct_absorption_at_1_per_μm_eV": 4.59, "onset_above_band_gap_eV": 0.02, "onset_of_direct_absorption_at_10_per_μm_eV": 4.68, "direct_absorption_at_589_nm_per_μm": 0, "efficiency_of_an_ideal_solar_cell_0.5_μm_thick_by_direct_absorption_percent": 0.0}, "ground_state": {"method": "r²SCAN+rVV10", "program": "dft", "energy_above_hull_meV_per_atom": 269, "magnetic_order": "none"}, "notes_on_the_results": {"notes": ["Every transition is moved up by 0.80 eV, which makes the least direct gap 4.59 eV, as in HSE06. That is also its band gap, to within 0.02 eV.", "The transition across r²SCAN+rVV10's least direct gap, at Γ, is weak: its Kane energy 2|p|²/m is 0.34 eV, as a mean over polarisations. That is summed over the 2 transitions within about 0.03 eV of the lowest. The first transition at that point whose mean Kane energy is 1 eV or more lies 0.32 eV higher. But absorption is strong just above that gap, so the transition across the least direct gap doesn't describe the edge.", "The polarisations' onsets lie close together: their spread, from where one reaches 1 per μm to where all do, is 0.02 eV.", "Up to 12 eV, the mean ε₂, smoothed by 0.1 eV, has peaks of 5.9 at 5.3 eV, 1.7 at 7.2 eV, 1.7 at 9.5 eV and 3.9 at 11.5 eV."]}, "run_times": {"this_property": ["HSE06 single point with band energies (54 atoms, 12 k-points, bands at 7 k-points): 40 s on 16 vCPUs (Intel Xeon).", "r²SCAN+rVV10 single point with independent-particle optics (54 atoms, 30 k-points, 226 bands, k·p interpolation between the k-points): 54 s on 16 vCPUs (Intel Xeon).", "r²SCAN+rVV10 single point with independent-particle optics (54 atoms, 30 k-points, 1 k-point for the optics, 84 empty bands): 55 s on 16 vCPUs (Intel Xeon).", "Together these used 40 vCPU-minutes."]}}